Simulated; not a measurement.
{"formula": "SbSeI", "space_group": "Pnma", "property": "the gap and the moments in a hybrid functional", "method": {"name": "a hybrid functional, starting from the crystal as relaxed in r²SCAN+rVV10", "program": "dft", "settings": {"hybrid": "r2SCAN0"}, "run_in": "r²SCAN0", "as_run": ["The DFT code calculated the crystal as relaxed in r²SCAN+rVV10, with no atom moved, in r²SCAN0, which has 25% exact exchange at every range, with the rest of exchange and correlation from r²SCAN."], "in_general": "Bands and any moments are made self-consistent in the hybrid from the ground state's magnetic order, with atoms held and without spin–orbit coupling. The less a crystal screens, the more exact exchange it needs. In our tests against 125 nonmagnetic solids' measured gaps, HSE06 was mostly nearer where PBE0 gave under 5 eV, which averaged 0.5 too wide. PBE0 was nearer above. Beyond 6.5 eV both fell short. The DFT code gives the levels and the moments, and our own scripts find the band edges among them.", "caveats": ["Spin–orbit coupling, which is left out, may narrow this gap. In our tests on 207 iodides, pooled over methods from PBE and r²SCAN to hybrids and G₀W₀, it took 0.2 eV off the gap in the median, and up to 0.5."]}, "notes": ["The DFT code calculated the crystal as relaxed in r²SCAN+rVV10, with no atom moved, in r²SCAN0, which has 25% exact exchange at every range, with the rest of exchange and correlation from r²SCAN."], "structure": {"cell": {"a": 8.835, "b": 4.141, "c": 10.497}, "sites": [["Sb", "4c", 0.1154, 0.25, 0.1293], ["Se", "4c", 0.3357, 0.25, 0.4537], ["I", "4c", 0.015, 0.25, 0.6741]], "relaxed_in": "r²SCAN+rVV10", "starting_structure": "a measured one from the Crystallography Open Database"}, "values": {"band_gap_by_r²SCAN0_in_eV": 2.79}, "notes_on_the_results": {"notes": ["Band gap (r²SCAN0): 2.79 eV, indirect, from a point near k = (0, 0, 0.43) to a point near k = (0.37, 0, 0.43). At their nearest, the two edges' k-points lie 0.26 Å⁻¹ apart. The least direct gap is 2.85 eV, at a point near k = (0.27, 0, 0.36). Spin–orbit coupling, which is left out, may narrow this gap. In our tests on 207 iodides, pooled over methods from PBE and r²SCAN to hybrids and G₀W₀, it took 0.2 eV off the gap in the median, and up to 0.5. r²SCAN+rVV10's own gap is 1.62 eV, and its least direct gap is 1.67 eV. Here k is in the reciprocal axes of the conventional cell."]}, "run_times": {"this_calculation": ["r²SCAN0 single point with band energies (12 atoms, 32 k-points, bands at 7 k-points): 3.1 min on 16 vCPUs (AMD EPYC)."]}}